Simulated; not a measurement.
{"formula": "Ti3NiSi3", "space_group": "C2/m", "property": "Bader charges", "method": {"name": "r²SCAN, with Bader's analysis of the density", "program": "our DFT code", "known_error": "In our tests on over 100 crystals, our DFT code's and VASP's mean charges of an element differed by 0.01 e in the median, and by about 0.3 e at most, in perchlorates, where our DFT code's match a calculation with all the electrons."}, "notes": ["Sites are numbered by element in the order of the structure's list, and are given only where an element's atoms differ by 0.05 e or more.", "A Bader charge is not an oxidation state: in a salt it's usually smaller, and in an alloy it also counts how the atoms share the space.", "Our own script averages the atoms' charges, and gives any maximum of the density on a bond between two like atoms of a non-metal or metalloid to those atoms.", "Electrons between the atoms, as in an electride, count as an atom's unless the density has a maximum there."], "structure": {"cell": {"a": 9.362, "b": 3.668, "c": 12.231, "beta": 109.61}, "sites": [["Ti", "4i", 0.0172, 0, 0.3772], ["Ti", "4i", 0.1039, 0, 0.9198], ["Ti", "4i", 0.2437, 0, 0.2263], ["Ni", "4i", 0.2656, 0, 0.6039], ["Si", "4i", 0.3665, 0, 0.4547], ["Si", "4i", 0.3805, 0, 0.9245], ["Si", "4i", 0.4736, 0, 0.7661]], "relaxed_in": "r²SCAN", "starting_structure": "a calculated one from the Alexandria database"}, "values": {"mean_charges_e": {"Ti": 1.32, "Ni": -1.04, "Si": -0.97}, "charges_of_unlike_sites_e": {"Ti1": 1.37, "Ti2": 1.28, "Ti3": 1.31, "Si1": -0.4, "Si2": -1.34, "Si3": -1.19}, "mean_basin_volumes_Å3": {"Ti": 10.6, "Ni": 14.1, "Si": 17.7}}, "ground_state": {"method": "r²SCAN", "program": "our DFT code", "energy_above_hull_meV_per_atom": 28, "magnetic_order": "none"}, "run_times": {"this_property": ["Our DFT code, r²SCAN single point with Bader charges (14 atoms, 432 k-points): 14 s on 16 vCPUs (AMD EPYC)."]}}